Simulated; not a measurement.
{"formula": "Rb7Mn12Sb12", "space_group": "C2/m", "property": "Mössbauer parameters", "of": {"nucleus": "121Sb"}, "method": {"name": "r²SCAN+rVV10", "program": "dft", "known_error": "In our tests its isomer shifts missed 16 measured ones by 0.5 mm/s on average, and its quadrupole couplings missed 83 measured ones of various elements, three of them Sb's, by 10% in the median."}, "notes": ["The parameters are for atoms at rest. Velocities are for the γ ray of 37.13 keV. The coupling is eQVzz, for the ground level's tabulated quadrupole moment Q of −543 mb (Stone, IAEA, INDC(NDS)-0833, 2021). A site's number counts its element's sites in the structure's order.", "The hyperfine field rests on the calculated magnetic order, leaves out its orbital and dipolar parts, and isn't given as a value. At Sb in Pd₂MnSb it was 15% too large (Phys. Rev. C 13, OSTI 7362589).", "The isomer shift is against InSb, from the density at the nucleus by a straight line that is fitted to the measured shifts of 16 sites. In our tests that line put InSb itself at +0.47 mm/s, and not at zero. How well it ranks similar crystals hasn't been tested.", "Spin–orbit coupling is left out, which can move the gradients at and beside Sb. In our tests it moved some heavy elements' by next to nothing, and Bi's in Bi₂Se₃ by over half.", "The gradients are those of the magnetic state, whose order, uneven filling of the orbitals or slight distortion can give a site a gradient or an asymmetry that the structure's symmetry forbids.", "Where the asymmetry is near 1, the signs and Vzz's axis say little.", "The remaining notes are on the crystal's structure and ground state.", "r²SCAN+rVV10 can give a metal moments that are too large, or that the real one lacks, and can choose the wrong order.", "r²SCAN's large moments on Mn made several metals' volumes over 5% too large in our tests."], "caution": "Some of these results are doubtful; see the notes after them.", "values": {"sites": {"Sb1": {"isomer_shift_mm_per_s": 1.54, "quadrupole_coupling_mm_per_s": -1.87, "Vzz_1e21_V_per_m2": 4.26, "asymmetry": 0.06, "Vzz_axis": "along b", "contact_hyperfine_field_T": null}, "Sb2": {"isomer_shift_mm_per_s": 1.07, "quadrupole_coupling_mm_per_s": -1.43, "Vzz_1e21_V_per_m2": 3.27, "asymmetry": 0.96, "Vzz_axis": "along b", "contact_hyperfine_field_T": null}, "Sb3": {"isomer_shift_mm_per_s": 1.11, "quadrupole_coupling_mm_per_s": -0.77, "Vzz_1e21_V_per_m2": 1.75, "asymmetry": 0.27, "Vzz_axis": "at 36° to its shortest bond (to Mn)", "contact_hyperfine_field_T": null}, "Sb4": {"isomer_shift_mm_per_s": 0.96, "quadrupole_coupling_mm_per_s": 0.64, "contact_hyperfine_field_T": null}, "Sb5": {"isomer_shift_mm_per_s": -0.01, "quadrupole_coupling_mm_per_s": -13.79, "Vzz_1e21_V_per_m2": 31.5, "asymmetry": 0.55, "Vzz_axis": "towards a neighbouring Sb", "contact_hyperfine_field_T": null}, "Sb6": {"isomer_shift_mm_per_s": -0.38, "quadrupole_coupling_mm_per_s": -15.87, "Vzz_1e21_V_per_m2": 36.2, "asymmetry": 0.56, "Vzz_axis": "towards a neighbouring Sb", "contact_hyperfine_field_T": null}}, "mean_isomer_shift_mm_per_s": 0.72}, "structure": {"cell": {"a": 26.367, "b": 4.402, "c": 16.567, "beta": 102.9}, "sites": [["Rb", "2a", 0, 0, 0], ["Rb", "4i", 0.0782, 0, 0.5592], ["Rb", "4i", 0.12, 0, 0.87], ["Rb", "4i", 0.2388, 0, 0.71], ["Mn", "4i", 0.0465, 0, 0.2891], ["Mn", "4i", 0.1655, 0, 0.1245], ["Mn", "4i", 0.2101, 0, 0.4577], ["Mn", "4i", 0.2787, 0, 0.9598], ["Mn", "4i", 0.3733, 0, 0.6171], ["Mn", "4i", 0.399, 0, 0.8018], ["Sb", "4i", 0.1518, 0, 0.2915], ["Sb", "4i", 0.2692, 0, 0.1224], ["Sb", "4i", 0.3153, 0, 0.4615], ["Sb", "4i", 0.3835, 0, 0.955], ["Sb", "4i", 0.4783, 0, 0.6217], ["Sb", "4i", 0.4973, 0, 0.1997]], "relaxed_in": "r²SCAN+rVV10", "starting_structure": "a measured one from the Crystallography Open Database"}, "ground_state": {"method": "r²SCAN+rVV10", "program": "dft", "energy_above_hull_meV_per_atom": 2, "magnetic_order": "antiferromagnetic"}, "notes_on_the_results": {"notes": ["At Sb1 the calculation gives a contact hyperfine field of size 11.1 T.", "At Sb2, a coarser mesh of k-points changes the quadrupole coupling by 0.33 mm/s.", "At Sb2 the calculation gives a contact hyperfine field of size 0.2 T.", "At Sb3, a coarser mesh of k-points changes the quadrupole coupling by 0.05 mm/s.", "At Sb3 the calculation gives a contact hyperfine field of size 0.9 T.", "At Sb4, a coarser mesh of k-points changes the quadrupole coupling by 0.29 mm/s.", "So its gradient, in 10²¹ V/m², isn't given as a value: Vzz = −1.46 at 36° to its shortest bond (to Mn) and η = 0.04.", "At Sb4 the calculation gives a contact hyperfine field of size 1.7 T.", "At Sb5 the calculation gives a contact hyperfine field of size 3.0 T.", "At Sb6 the calculation gives a contact hyperfine field of size 3.3 T.", "By Löwdin's projections, Sb1's valence shell holds 1.72 s and 4.46 p electrons, of which the p orbital along the axis of Vzz holds 1.46 electrons, and the two across it 1.50 each on average; Sb5's valence shell holds 1.76 s and 4.06 p electrons, of which the p orbital along the axis of Vzz holds 1.05 electrons, and the two across it 1.50 each on average; Sb6's valence shell holds 1.77 s and 3.98 p electrons, of which the p orbital along the axis of Vzz holds 1.00 electrons, and the two across it 1.49 each on average. These counts move charge from anions to cations, so they compare only between sites with like neighbours, and to about 0.03 electron. In our tests such counts followed large changes of a gradient, but not always those of about 10%. In a few test crystals an s electron was worth about −19 mm/s of shift, and a p electron +1."]}, "run_times": {"this_property": ["r²SCAN+rVV10 single point with electric field gradients, 2 runs (31 atoms, spin-polarised): 4.5 min (60 k-points) and 11 min (144 k-points) on 16 vCPUs (AMD EPYC).", "r²SCAN+rVV10 single point (31 atoms, 135 k-points, spin-polarised): 12 min on 16 vCPUs (AMD EPYC).", "Together these used 7.5 vCPU-hours."]}}